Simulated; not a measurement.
{"formula": "Ba2CePaSb4", "space_group": "P2/m", "property": "Bader charges", "method": {"name": "r²SCAN+rVV10, with Bader's analysis of the density", "program": "our DFT code", "known_error": "In our tests on over 100 crystals, our DFT code's and VASP's mean charges of an element differed by 0.01 e in the median, and by about 0.3 e at most, in perchlorates, where our DFT code's match a calculation with all the electrons."}, "notes": ["Sites are numbered by element in the order of the structure's list, and are given only where an element's atoms differ by 0.05 e or more.", "A Bader charge is not an oxidation state: in a salt it's usually smaller, and in an alloy it also counts how the atoms share the space.", "Our own script averages the atoms' charges, and gives any maximum of the density on a bond between two like atoms of a non-metal or metalloid to those atoms.", "The values leave out spin–orbit coupling.", "The remaining notes are on the crystal's structure and ground state.", "Few compounds of Pa have been made, so a missing competing phase is likelier than usual.", "r²SCAN leaves the 4f electron of trivalent Ce at the Fermi level, which can make an insulator a metal. A partly filled 4f shell has several states in r²SCAN, and a calculation can end in one that is up to 0.1 eV per atom above the lowest.", "The ground state's two gaps alone don't show whether spin–orbit coupling has inverted the bands.", "r²SCAN+rVV10 can choose the wrong magnetic order, or give one to a crystal that really has none."], "caution": "Some of these results are doubtful; see the notes after them.", "structure": {"cell": {"a": 8.028, "b": 4.65, "c": 8.313, "beta": 108.75}, "sites": [["Ba", "1a", 0, 0, 0], ["Ba", "1e", 0.5, 0.5, 0], ["Ce", "1f", 0, 0.5, 0.5], ["Pa", "1g", 0.5, 0, 0.5], ["Sb", "2m", 0.2527, 0, 0.7141], ["Sb", "2n", 0.2756, 0.5, 0.2906]], "relaxed_in": "r²SCAN+rVV10", "starting_structure": "a calculated one from the Alexandria database"}, "values": {"mean_charges_e": null}, "ground_state": {"method": "r²SCAN+rVV10", "program": "our DFT code", "energy_above_hull_meV_per_atom": 3, "magnetic_order": "antiferromagnetic", "kind_of_order_is_decided_in_this_method": false}, "notes_on_the_results": {"notes": ["A run for this analysis departs from the ground state's: a moment differs by 2.03 μB. So one of the two isn't converged, or they are in different states. For that reason its figures, which follow, don't count as the crystal's values.", "Bader charges, in e, as each element's mean: Ba +1.30, Ce +1.56, Pa +1.71 and Sb −1.47.", "Where an element's atoms differ, their charges by site are: Sb1 −1.50 and Sb2 −1.44.", "The atoms' regions have mean volumes, in Å³, of: Ba 29.9, Ce 23.8, Pa 24.5 and Sb 46.4.", "The remaining notes are on the crystal's structure and ground state.", "The magnetic order is undecided, since the lowest states are too close to rank with confidence.", "In our tests on intermetallic compounds and pnictides of trivalent Ce, HSE06 closed so narrow a gap in about half, and widened it in most others. So the gap in r²SCAN+rVV10 can be too wide as well as too narrow, and the crystal may be a metal."]}, "run_times": {"this_property": ["Our DFT code, r²SCAN+rVV10 single point with Bader charges (16 atoms, 160 k-points, spin-polarised): 3.7 min on 16 vCPUs (Intel Xeon)."]}}